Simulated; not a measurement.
{"formula": "Fr2GeTe3O12", "space_group": "R-3m", "property": "electric field gradients and quadrupole couplings", "method": {"name": "r²SCAN", "program": "dft", "known_error": "In our tests on 74 crystals, 83 quadrupole couplings of various elements lay typically 10% from the measured ones, and within 25% four times in five, though small ones can be far off."}, "notes": ["The gradients are for atoms at rest. Vzz is the tensor's principal value of largest size. A coupling is the size of eQVzz/h, for the isotope's tabulated quadrupole moment Q (Stone, IAEA, INDC(NDS)-0833, 2021). A site's number counts its element's sites in the structure's order.", "Spin–orbit coupling is left out, which can move the gradients at and beside Te. In our tests it moved some heavy elements' by next to nothing, and Bi's in Bi₂Se₃ by over half.", "We haven't compared a gradient at Fr with measurement, so the known error doesn't cover it.", "The remaining notes are on the crystal's structure and ground state.", "Nearly all the compounds of Fr from which the hull is built are copies of like elements' compounds, so a missing competing phase is likelier than usual.", "The gap in r²SCAN is typically 20 to 30% too narrow, by our tests."], "values": {"sites": {"Fr": {"Vzz_1e21_V_per_m2": 3.6, "asymmetry": 0.0}, "Ge": {"Vzz_1e21_V_per_m2": -1.62, "asymmetry": 0.0, "isotope": "73Ge", "quadrupole_coupling_size_MHz": 7.66, "highest_NQR_line_MHz": 1.28}, "Te": {"Vzz_1e21_V_per_m2": -16.2, "asymmetry": 0.25}, "O1": {"Vzz_1e21_V_per_m2": 15.8, "asymmetry": 0.34, "Vzz_axis": "towards a neighbouring Te", "isotope": "17O", "quadrupole_coupling_size_MHz": 9.76, "highest_NQR_line_MHz": 2.87}, "O2": {"Vzz_1e21_V_per_m2": 14.9, "asymmetry": 0.47, "Vzz_axis": "at right angles to c", "isotope": "17O", "quadrupole_coupling_size_MHz": 9.22, "highest_NQR_line_MHz": 2.66}}}, "structure": {"cell": {"a": 7.223, "c": 17.097}, "sites": [["Fr", "6c", 0, 0, 0.372], ["Ge", "3a", 0, 0, 0], ["Te", "9d", 0.5, 0, 0.5], ["O", "18h", 0.127, 0.873, 0.9395], ["O", "18h", 0.1294, 0.8706, 0.1933]], "relaxed_in": "r²SCAN", "starting_structure": "a guess, made by putting other elements into another crystal's structure, with its cell estimated from like compounds, by learned potentials and a fit to DFT's volumes"}, "ground_state": {"method": "r²SCAN", "program": "dft", "energy_above_hull_meV_per_atom": 0, "magnetic_order": "none"}, "notes_on_the_results": {"notes": ["By Löwdin's projections, O1's p orbital along the axis of Vzz holds 1.42 electrons, and the two across it 1.83 each on average; O2's p orbital along the axis of Vzz holds 1.44 electrons, and the two across it 1.83 each on average. These counts move charge from anions to cations, so they compare only between sites with like neighbours, and to about 0.03 electron. In our tests such counts followed large changes of a gradient, but not always those of about 10%."]}, "run_times": {"this_property": ["r²SCAN single point with electric field gradients (18 atoms, 175 k-points): 23 s on 4 vCPUs (Intel Xeon).", "r²SCAN single point (18 atoms, 175 k-points): 49 s on 4 vCPUs (Intel Xeon).", "Together these used 4.8 vCPU-minutes."]}}